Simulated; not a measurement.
{"formula": "Ba2IrO4", "space_group": "P4/mmm", "property": "refractive index and optical absorption", "method": {"name": "r²SCAN by independent particles, moved to HSE06's gap, without excitons, local fields, phonons or spin–orbit coupling", "program": "dft", "known_error": "We have no test on magnets, and in our tests on 54 other crystals with direct gaps over 1.2 eV, it missed the refractive index measured below the gap by 3% on average."}, "notes": ["Spin–orbit coupling, which is left out, may change the gap and this spectrum.", "The onsets share the error of HSE06's gap. In our one test on a magnet of a 4d or 5d metal HSE06's gap was about 2 eV wider than the measured one, and in 44 magnetic insulators of 3d metals it missed by 0.7 eV on average.", "The remaining notes are on the crystal's structure and ground state.", "With spin–orbit coupling a gap in r²SCAN is usually too narrow, so it needn't be nearer the real one than the gap without.", "The magnetic orders were compared without spin–orbit coupling, which is strong on Ir, and can change which is lowest.", "r²SCAN can choose the wrong magnetic order, or give one to a crystal that really has none."], "caution": "Some of these results are doubtful; see the notes after them.", "structure": {"cell": {"a": 6.075, "c": 3.635}, "sites": [["Ba", "2e", 0, 0.5, 0.5], ["Ir", "1a", 0, 0, 0], ["O", "4j", 0.2221, 0.2221, 0]], "relaxed_in": "r²SCAN", "starting_structure": "a calculated one from the Alexandria database"}, "values": {"refractive_index_at_long_wavelengths": 2.08, "electronic_permittivity": 4.34, "refractive_index_at_589_nm": 2.21, "refractive_index_at_589_nm_by_polarisation": {"across c": 2.28, "along c": 2.08}, "birefringence_at_long_wavelengths": 0.169, "birefringence_at_589_nm": 0.202, "abbe_number": null, "onset_of_direct_absorption_at_1_per_μm_eV": 2.41, "onset_above_band_gap_eV": 0.05, "onset_of_direct_absorption_at_10_per_μm_eV": 2.9, "direct_absorption_at_589_nm_per_μm": 0, "efficiency_of_an_ideal_solar_cell_0.5_μm_thick_by_direct_absorption_percent": 9.7}, "ground_state": {"method": "r²SCAN", "program": "dft", "energy_above_hull_meV_per_atom": 20, "magnetic_order": "antiferromagnetic"}, "notes_on_the_results": {"notes": ["Every transition is moved up by 1.33 eV, which makes the least direct gap 2.40 eV, as in HSE06. The band gap in HSE06 is 2.36 eV, and without phonons nothing is absorbed between the two.", "The transition across r²SCAN's least direct gap is weak: its Kane energy 2|p|²/m is 0.02 eV, as a mean over polarisations (0.03 across c and 0.00 along c). That is summed over the 2 transitions within about 0.03 eV of the lowest. The first transition at that point whose mean Kane energy is 1 eV or more lies 1.79 eV higher.", "The polarisations' onsets lie close together: their spread, from where one reaches 1 per μm to where all do, is 0.05 eV.", "Up to 9 eV, the mean ε₂, smoothed, has peaks of 2.2 at 3.0 eV, 7.3 at 4.6 eV and 2.8 at 5.8 eV.", "The mean index rises by 0.0968 from 656 to 486 nm, for an Abbe number of 12.5, which doesn't count, since the crystal absorbs at or near those wavelengths.", "Sunlight (AM1.5G) offers 8.0 mA/cm² above the band gap of 2.36 eV, of which a film 500 nm thick on a mirror, with no reflection at its front, absorbs 5.1. With only the radiative loss of a perfect absorber with that gap, a film's efficiency would be 9.7%. That is as uncertain as the absorption near the edge.", "The shift exceeds the gap that it corrects, so the strength of the absorption near the edge is uncertain. Where that absorption is strong, the index is uncertain too, even at long wavelengths. In a magnet one shift for all transitions is crude, and those within an ion's own shell, which colour many such crystals, are missing. If p, d or f levels of Ir form a band edge, spin–orbit coupling mixes them, which can brighten a weak or forbidden transition, though not one that parity forbids.", "The remaining notes are on the crystal's structure and ground state.", "Another structure of this formula, one built by analogy with a form of Sr₂IrO₄, in space group I4_1/acd, lies 8 meV per atom below the crystal.", "Another structure of this formula, one from the Materials Project in space group I4/mmm, lies 6 meV per atom below the crystal.", "Without a U, the gap in r²SCAN of a compound with moments on an open d shell can be several times too narrow."]}, "run_times": {"this_property": ["HSE06 single point with band energies (14 atoms, 32 k-points, bands at 1 k-point, spin-polarised): 28 s on 16 vCPUs (AMD EPYC).", "r²SCAN single point with independent-particle optics, 2 runs (14 atoms, 150 k-points, spin-polarised): 45 s (1 k-point for the optics, 50 empty bands) and 17 min (83 empty bands) on 4 vCPUs (AMD EPYC).", "Together these used 80 vCPU-minutes."]}}